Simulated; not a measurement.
{"formula": "Y3P2S", "space_group": "Immm", "property": "plasma frequency and Fermi velocity", "method": {"name": "r²SCAN", "program": "The DFT code and BoltzTraP2 26.3.1", "known_error": "In our tests on 28 metals, its plasma frequencies missed the measured ones by 13% in the median and were mostly too high, most of all in the magnets Fe and FeSn, at 1.7 and 2.6 times the measured."}, "notes": ["BoltzTraP2 interpolated the bands from 1734 irreducible k-points. The sums over the Fermi surface are at 300 K, without spin–orbit coupling. The plasma frequency is Drude's, unscreened. All electrons are taken to have one mean free path λ, which isn't calculated. Correlations that make electrons heavier are left out."], "values": {"plasma_frequency_eV": 4.36, "rms_fermi_velocity_1e5_m_per_s": 8.3, "resistivity_times_mean_free_path_1e-16_ohm_m2": 21.7, "lowest_plasma_frequency_eV": 4.12, "highest_plasma_frequency_eV": 4.58, "resistivity_times_mean_free_path_along_best_axis_1e-16_ohm_m2": 20.2, "resistivity_times_mean_free_path_along_worst_axis_1e-16_ohm_m2": 24.0}, "structure": {"cell": {"a": 3.985, "b": 5.624, "c": 11.953}, "sites": [["Y", "2a", 0, 0, 0], ["Y", "4i", 0, 0, 0.329], ["P", "4j", 0.5, 0, 0.1656], ["S", "2d", 0.5, 0, 0.5]], "relaxed_in": "r²SCAN", "starting_structure": "a calculated one from the Open Quantum Materials Database"}, "ground_state": {"method": "r²SCAN", "program": "dft", "energy_above_hull_meV_per_atom": 0, "magnetic_order": "none"}, "notes_on_the_results": {"notes": ["The plasma frequency is 4.58 eV along b, 4.37 along c and 4.12 along a, with a root mean square of 4.36. On their own k-mesh, these sums have 0.24 states per eV and atom at the Fermi level.", "The resistivity times λ is 20.2 × 10⁻¹⁶ Ω m² along b, 21.3 along c and 24.0 along a, with a harmonic mean of 21.7."]}, "run_times": {"this_property": ["r²SCAN single point with band energies (6 atoms, 320 k-points, bands at 98 k-points): 7 s on 4 vCPUs (AMD EPYC).", "r²SCAN single point with band energies, 6 runs (6 atoms, 320 k-points): from 8 s (bands at 320 k-points) to 16 s (bands at 1,734 k-points) on 16 vCPUs (AMD EPYC), summing to 66 s.", "BoltzTraP2, band interpolation and Boltzmann transport, 4 runs (6 atoms, 3 bands): from 8 s (98 irreducible k-points) to 24 s (1,734 irreducible k-points) on 4 vCPUs (AMD EPYC), summing to 49 s.", "Together these used 21 vCPU-minutes."]}}